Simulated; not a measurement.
{"formula": "KPO3", "space_group": "P2_1/c", "property": "point defect", "of": {"defect": "F on O's site", "site": ["O", "4e", 0.2727, 0.5484, 0.0278]}, "method": {"name": "DD-RSH-CAM supercell at one k-point, with the atoms held where r²SCAN left them after a search in PBEsol, and corrected for its size", "program": "VASP 6.6.1, with our DFT code for the band gap and the permittivities, and pydefect 0.10.1 for the correction", "known_error": "Seventeen donors' levels were 0.19 eV from measured ones on average, but the six deeper than 0.1 eV were 0.4 off and the worst 1.7."}, "notes": ["Only the nearest neighbours are listed, so longer bonds may be left out.", "In our tests on nine oxides of Zn, Cd or main-group metals, DD-RSH-CAM's gap was always wider than the measured one, by 0.7 eV on average. So this gap may be too wide, and levels may lie nearer one edge or both than is given.", "The remaining notes are on the crystal's structure and ground state.", "The gap in r²SCAN is typically 20 to 30% too narrow, by our tests."], "caution": "Some of these results are doubtful; see the notes after them.", "structure": {"cell": {"a": 7.371, "b": 11.976, "c": 11.913, "beta": 114.96}, "sites": [["K", "4e", 0.0746, 0.1425, 0.4198], ["K", "4e", 0.2282, 0.082, 0.8784], ["K", "4e", 0.3056, 0.744, 0.9002], ["P", "4e", 0.2495, 0.171, 0.1769], ["P", "4e", 0.2825, 0.5715, 0.6541], ["P", "4e", 0.3914, 0.5549, 0.1638], ["O", "4e", 0.1037, 0.2379, 0.2045], ["O", "4e", 0.1526, 0.6617, 0.6644], ["O", "4e", 0.1614, 0.045, 0.1437], ["O", "4e", 0.2727, 0.5484, 0.0278], ["O", "4e", 0.2846, 0.5737, 0.2439], ["O", "4e", 0.3175, 0.2096, 0.0824], ["O", "4e", 0.36, 0.5768, 0.5576], ["O", "4e", 0.439, 0.1505, 0.3094], ["O", "4e", 0.4678, 0.5553, 0.79]], "relaxed_in": "r²SCAN", "starting_structure": "a measured one from the Crystallography Open Database"}, "values": {"host_band_gap_eV": 10.38, "stable_charges": [1, -1], "transition_levels": [{"charges": "+1/-1", "above_valence_band_eV": 6.8, "below_conduction_band_eV": 3.58}]}, "ground_state": {"method": "r²SCAN", "program": "our DFT code", "energy_above_hull_meV_per_atom": 0, "magnetic_order": "none"}, "notes_on_the_results": {"notes": ["Charges from +1 to −1 were calculated, in a supercell of 120 atoms whose images lie 11.9 Å apart. There, at one mean-value k-point, away from Γ, VASP relaxed 13 defect structures with PBEsol, and then, with r²SCAN, the best at each charge that the defect held. A relaxation stops, often at its first step in the second functional, once it is predicted to gain under 4 meV more in the first or 8 meV in the second, and that gain is counted. One that runs out of steps may have up to 50 meV left. The size correction (after Kumagai and Oba) uses a static permittivity of 4.8 to 5.5 by axis. Of three sites it is on the one that is lowest at a charge of +1, by 0.05 and 1.33 eV in PBEsol. Its other charges were started only there, and on another site its levels may differ. Of the nine sites that O has, only three were calculated.", "VASP then ran DD-RSH-CAM on three of the defect's structures and on the perfect cell, with the atoms held. Those are the states that were stable in r²SCAN or might become so, and the hybrid hasn't tested any other charge. The valence-band top is the perfect cell's highest level, moved by r²SCAN's step from its k-point to the true top, and the gap of 10.4 eV is DD-RSH-CAM's by our DFT code. DD-RSH-CAM's share of exact exchange falls from 100% at short range to 45% at long range, which is the inverse of the crystal's electronic permittivity, and is half way between at 0.3 Å.", "As the Fermi level rises through the gap, the defect's charge goes from +1 to −1. (+1/−1) lies 6.80 eV above the valence-band top and 3.58 eV below the conduction-band bottom. It takes more than one electron at once (negative U), and there the charge 0 lies 0.66 eV higher.", "Counting from the valence-band top, the study from r²SCAN's energies, in HSE06's gap of 7.0 eV, has (+1/−1) at 4.21 eV. That puts (+1/−1) 2.83 eV below HSE06's conduction-band bottom.", "At a charge of +1, it has 1 P at 1.55 Å, where O had 1 P at 1.48 Å, and lies 0.4 Å off the site. At a charge of −1, it has 4 K at 2.52 to 2.63 Å and 1 O at 2.87 Å, where O had 1 P at 1.48 Å (of which 1 P is now 3.19 Å away), and lies 1.9 Å off the site.", "At a charge of +1, DD-RSH-CAM leaves a force of 1.7 eV/Å, net of any in the perfect cell, on an atom, so that state might gain up to some tenths of an eV by relaxing.", "Another form of this crystal is 5 meV per atom lower, so this one may be unstable to a distortion that this supercell can't hold."]}, "run_times": {"this_property": ["Our DFT code, r²SCAN DFPT permittivity and Born charges with their ground state (60 atoms, 12 k-points, further k-points of its own for the field's response): 33 s on 16 vCPUs (Intel Xeon).", "Our DFT code, RPA@r²SCAN dielectric matrix at one q-point with its ground state (60 atoms, 2 k-points, 3,977 empty bands, 100 eV screening cutoff): 15 min on 16 vCPUs (Intel Xeon).", "Our DFT code, DD-RSH-CAM single point (60 atoms, 6 k-points): 2.7 min on 32 vCPUs (Intel Xeon).", "Our DFT code, DD-RSH-CAM's screened stand-in single point with band energies (60 atoms, 6 k-points, bands at 1 k-point): 4.0 min on 32 vCPUs (Intel Xeon).", "Our DFT code, r²SCAN single point (60 atoms, 12 k-points): 10 s on 16 vCPUs (Intel Xeon).", "Our DFT code, HSE06 single point with band energies (60 atoms, 6 k-points, bands at 1 k-point): 5.4 min on 32 vCPUs (AMD EPYC).", "Our DFT code, r²SCAN single point with band energies (60 atoms, 24 k-points, bands at 4 k-points): 31 s on 16 vCPUs (Intel Xeon).", "Our DFT code, r²SCAN DFPT Γ-point phonons, permittivity and Born charges with their ground state (60 atoms, 12 k-points, further k-points of its own for the field's response): 4.8 min on 16 vCPUs (Intel Xeon).", "pydefect, finite-size charge corrections, 14 runs: 2 to 4 s each on 4 vCPUs, summing to 37 s.", "Its runs, timed or not, include those on the perfect crystal, and the semilocal search for the defect's structures."]}}